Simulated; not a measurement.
{"formula": "SrSnO3", "space_group": "Imma", "property": "point defect", "of": {"defect": "interstitial H"}, "method": {"name": "DD-RSH-CAM supercell at one k-point, with the atoms relaxed from where r²SCAN left them after a search in PBEsol, and corrected for its size, with r²SCAN's changes of energy in a larger supercell of 130 atoms", "program": "VASP 6.6.1, with our DFT code for the band gap and the permittivities, and pydefect 0.10.1 for the correction", "known_error": "Hydrogen's levels were 0.13 eV from measured ones on average in eight semiconductors, though in wide gaps it came out deep where a shallow state is also seen; those tests had no larger supercell and no relaxation in the hybrid."}, "notes": ["Charges from +1 to −1 were calculated, in a supercell of 60 atoms whose images lie 9.9 Å apart. There, at one mean-value k-point, away from Γ, VASP relaxed 16 defect structures with PBEsol, and then, with r²SCAN, the best at each charge that the defect held. A relaxation stops, often at its first step in the second functional, once it is predicted to gain under 4 meV more in the first or 8 meV in the second, and that gain is counted. One that runs out of steps may have up to 50 meV left. The size correction (after Kumagai and Oba) uses a static permittivity of 13 to 22 by axis.", "Only its likeliest places were calculated, so a lower one may have been missed. Only the nearest neighbours are listed, so longer bonds may be left out.", "The remaining notes are on the crystal's structure and ground state.", "The gap in r²SCAN is typically 20 to 30% too narrow, by our tests."], "caution": "Some of these results are doubtful; see the notes after them.", "values": {"host_band_gap_eV": 4.81, "stable_charges": [1, 0], "transition_levels": [{"charges": "+1/0", "above_valence_band_eV": 4.79, "below_conduction_band_eV": 0.02, "kind": "shallow donor"}]}, "structure": {"cell": {"a": 5.717, "b": 8.051, "c": 5.763}, "sites": [["Sr", "4e", 0, 0.25, 0.4927], ["Sn", "4a", 0, 0, 0], ["O", "4e", 0, 0.25, 0.9268], ["O", "8g", 0.25, 0.0402, 0.25]], "relaxed_in": "r²SCAN", "starting_structure": "a calculated one from the Materials Project"}, "ground_state": {"method": "r²SCAN", "program": "our DFT code", "energy_above_hull_meV_per_atom": 0, "magnetic_order": "none"}, "notes_on_the_results": {"notes": ["The perfect crystal gains by a distortion that a defect or a carrier set off in another calculation, so it is probably unstable at 0 K, and these numbers are for the undistorted form.", "VASP then relaxed the perfect cell and four of the defect's structures in DD-RSH-CAM, on the same lattice. The perfect cell's atoms moved by up to 0.01 Å, which gained 0.02 eV, and the defect's structures were given the same moves beforehand. The valence-band top is the perfect cell's highest level, moved by r²SCAN's step from its k-point to the true top. The gap of 4.81 eV is DD-RSH-CAM's by our DFT code on r²SCAN's structure, plus the 0.02 eV by which relaxing widened it at the cell's k-point. These values leave out spin–orbit coupling, which hardly changes the ground state's gap. DD-RSH-CAM's share of exact exchange falls from 100% at short range to 25% at long range, which is the inverse of the crystal's electronic permittivity, and is half way between at 0.3 Å.", "With r²SCAN, VASP also relaxed the states that are stable or nearly so in a larger supercell, of 130 atoms whose images lie 12.7 Å apart, and corrected them likewise. That changed their energies by −0.02 eV at +1. DD-RSH-CAM wasn't run in that cell, and its energies at those charges are given the same changes.", "As the Fermi level rises through the gap, the defect's charge goes from +1 to 0. (+1/0) is shallow: no deeper state of its electron was found, and a hydrogen-like model with a calculated band mass of 0.34 free-electron masses binds it by roughly 0.017 eV. No negative state was found to be stable in the gap.", "Counting from the valence-band top, the study from r²SCAN's energies, in HSE06's gap of 3.5 eV, has (+1/0) shallow, about 0.017 eV from the conduction-band bottom by a hydrogen-like model.", "At a charge of +1, it has 1 O at 0.97 Å.", "The defect's own relaxation in DD-RSH-CAM gained 0.06 eV at +1, 0.01 eV at 0 and 0.03 eV at −1.", "From H₂ gas at 1000 K and 1 bar, whatever else that would form, H⁺ costs −2.82 eV with the Fermi level at the valence-band top.", "These further numbers aren't settled. Another state at a charge of 0 isn't counted, since some of the charge is in a band. If it is counted, then by DD-RSH-CAM's own states, at +1, 0 and −1, (+1/0) lies 0.32 eV inside the conduction band. The energy of so spread an electron depends on the cell. At its one k-point, the perfect crystal's lowest empty level lies 0.96 eV above the conduction-band bottom, and the electron gains up to 0.48 eV by exchange with itself.", "A shallow level's depth isn't the hybrid's own, since the model takes its mass and permittivity from the study in r²SCAN. In our tests on nine oxides of Zn, Cd or main-group metals, DD-RSH-CAM's gap was always wider than the measured one, by 0.7 eV on average. So this gap may be too wide, and levels may lie nearer one edge or both than is given.", "Another form of this crystal is 4 meV per atom lower, so this one may be unstable to a distortion that this supercell can't hold."]}, "run_times": {"this_property": ["Our DFT code, r²SCAN DFPT permittivity and Born charges with their ground state (10 atoms, 5×5×5 k-mesh, further k-points of its own for the field's response): 14 s on 16 vCPUs (AMD EPYC).", "Our DFT code, RPA@r²SCAN dielectric matrix at one q-point with its ground state (10 atoms, 4 k-points, 1,191 empty bands, 150 eV screening cutoff): 16 s on 16 vCPUs (AMD EPYC).", "Our DFT code, DD-RSH-CAM single point (10 atoms, 4×4×4 k-mesh): 27 s on 16 vCPUs (AMD EPYC).", "Our DFT code, DD-RSH-CAM's screened stand-in single point with band energies (10 atoms, 4×4×4 k-mesh, bands at 1 k-point): 30 s on 16 vCPUs (AMD EPYC).", "Our DFT code, r²SCAN single point (10 atoms, 4×4×4 k-mesh): 7 s on 4 vCPUs (AMD EPYC).", "Our DFT code, HSE06 single point with band energies (10 atoms, 4×4×4 k-mesh, bands at 1 k-point): 32 s on 16 vCPUs (AMD EPYC).", "Our DFT code, r²SCAN single point with band energies (10 atoms, 5×5×5 k-mesh, bands at 4 k-points): 8 s on 4 vCPUs (AMD EPYC).", "Our DFT code, r²SCAN DFPT Γ-point phonons, permittivity and Born charges with their ground state (10 atoms, 5×5×5 k-mesh, further k-points of its own for the field's response): 25 s on 16 vCPUs (AMD EPYC).", "pydefect, finite-size charge corrections, 19 runs: 2 to 3 s each on 4 vCPUs, summing to 45 s.", "Its runs, timed or not, include those on the perfect crystal, and the semilocal search for the defect's structures."]}}